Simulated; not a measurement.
{"formula": "BaSr2As2", "space_group": "P-3m1", "property": "electric field gradients and quadrupole couplings", "method": {"name": "r²SCAN+rVV10", "program": "dft", "known_error": "In our tests on 74 crystals, 83 quadrupole couplings of various elements lay typically 10% from the measured ones, and within 25% four times in five, though small ones can be far off."}, "notes": ["The gradients are for atoms at rest. Vzz is the tensor's principal value of largest size. A coupling is the size of eQVzz/h, for the isotope's tabulated quadrupole moment Q (Stone, IAEA, INDC(NDS)-0833, 2021).", "The remaining notes are on the crystal's structure and ground state.", "The gap in r²SCAN+rVV10 is typically 20 to 30% too narrow, by our tests."], "values": {"sites": {"Ba": {"Vzz_1e21_V_per_m2": 1.96, "asymmetry": 0.0, "isotope": "137Ba", "quadrupole_coupling_size_MHz": 11.2, "highest_NQR_line_MHz": 5.59}, "Sr": {"Vzz_1e21_V_per_m2": 3.65, "asymmetry": 0.0, "isotope": "87Sr", "quadrupole_coupling_size_MHz": 26.9, "highest_NQR_line_MHz": 4.49}, "As": {"Vzz_1e21_V_per_m2": 1.93, "asymmetry": 0.0, "Vzz_axis": "along c (towards a neighbouring Sr)", "isotope": "75As", "quadrupole_coupling_size_MHz": 14.5, "highest_NQR_line_MHz": 7.26}}}, "structure": {"cell": {"a": 5.116, "c": 7.905}, "sites": [["Ba", "1a", 0, 0, 0], ["Sr", "2d", "1/3", "2/3", 0.3496], ["As", "2d", "1/3", "2/3", 0.7591]], "relaxed_in": "r²SCAN+rVV10", "starting_structure": "a calculated one from the Alexandria database"}, "ground_state": {"method": "r²SCAN+rVV10", "program": "dft", "energy_above_hull_meV_per_atom": 2, "magnetic_order": "none"}, "notes_on_the_results": {"notes": ["By Löwdin's projections, As's p orbital along the axis of Vzz holds 1.37 electrons, and the two across it 1.38 each on average. These counts move charge from anions to cations, so they compare only between sites with like neighbours, and to about 0.03 electron. In our tests an imbalance of under 0.2 electron followed the gradient poorly."]}, "run_times": {"this_property": ["r²SCAN+rVV10 single point with electric field gradients (5 atoms, 288 k-points): 9 s on 4 vCPUs (AMD EPYC).", "r²SCAN+rVV10 single point (5 atoms, 288 k-points): 15 s on 4 vCPUs (AMD EPYC).", "Together these used 96 vCPU-seconds."]}}